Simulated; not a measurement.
{"formula": "Mo15S19", "space_group": "P6_3/m", "property": "electric field gradients and quadrupole couplings", "method": {"name": "r²SCAN", "program": "dft", "known_error": "In our tests on 74 crystals, none a known magnet or with a U, 83 quadrupole couplings lay typically 10% from the measured ones, but small ones can be far off, and in four salts with nearly degenerate d orbitals Fe's Mössbauer splittings were mostly 1.6 to 3 times too large."}, "notes": ["The gradients are for atoms at rest. Vzz is the tensor's principal value of largest size. A coupling is the size of eQVzz/h, for the isotope's tabulated quadrupole moment Q (Stone, IAEA, INDC(NDS)-0833, 2021). A site's number counts its element's sites in the structure's order.", "The gradients are those of the magnetic state, whose order, uneven filling of the orbitals or slight distortion can give a site a gradient or an asymmetry that the structure's symmetry forbids. Where it makes a site's atoms differ, the largest is given. An NQR line leaves out the hyperfine field of that order, which would split it."], "caution": "Some of these results are doubtful; see the notes after them.", "structure": {"cell": {"a": 9.248, "c": 19.111}, "sites": [["Mo", "6h", 0.161, 0.5053, 0.25], ["Mo", "12i", 0.0157, 0.1738, 0.0632], ["Mo", "12i", 0.1733, 0.6814, 0.1302], ["S", "4e", 0, 0, 0.1598], ["S", "4f", "1/3", "2/3", 0.0337], ["S", "6h", 0.0392, 0.6896, 0.25], ["S", "12i", 0.0158, 0.3793, 0.1434], ["S", "12i", 0.0264, 0.3147, 0.5468]], "relaxed_in": "r²SCAN", "starting_structure": "a measured one from the Crystallography Open Database"}, "values": {"sites": {"Mo1": {"Vzz_1e21_V_per_m2": 6.86, "asymmetry": 0.43, "isotope": "95Mo", "quadrupole_coupling_size_MHz": 3.65, "highest_NQR_line_MHz": 1.06}, "Mo2": {"Vzz_1e21_V_per_m2": -3.42, "asymmetry": 0.28, "isotope": "95Mo", "quadrupole_coupling_size_MHz": 1.82, "highest_NQR_line_MHz": 0.538}, "Mo3": {"Vzz_1e21_V_per_m2": -3.45, "asymmetry": 0.23, "isotope": "95Mo", "quadrupole_coupling_size_MHz": 1.84, "highest_NQR_line_MHz": 0.546}, "S1": {"Vzz_1e21_V_per_m2": -2.23, "asymmetry": 0.0, "Vzz_axis": "along c", "isotope": "33S", "quadrupole_coupling_size_MHz": 3.74, "highest_NQR_line_MHz": 1.87}, "S2": {"Vzz_1e21_V_per_m2": -1.81, "asymmetry": 0.0, "Vzz_axis": "along c", "isotope": "33S", "quadrupole_coupling_size_MHz": 3.04, "highest_NQR_line_MHz": 1.52}, "S3": {"Vzz_1e21_V_per_m2": 1.59, "asymmetry": 0.87, "Vzz_axis": "along c", "isotope": "33S", "quadrupole_coupling_size_MHz": 2.66, "highest_NQR_line_MHz": 1.49}, "S4": {"Vzz_1e21_V_per_m2": -5.11, "asymmetry": 0.9, "Vzz_axis": "at 47° to its shortest bond (to Mo)", "isotope": "33S", "quadrupole_coupling_size_MHz": 8.58, "highest_NQR_line_MHz": 4.83}, "S5": {"Vzz_1e21_V_per_m2": -3.93, "asymmetry": 0.94, "Vzz_axis": "at 87° to its shortest bond (to Mo)", "isotope": "33S", "quadrupole_coupling_size_MHz": 6.59, "highest_NQR_line_MHz": 3.75}}}, "ground_state": {"method": "r²SCAN", "program": "dft", "energy_above_hull_meV_per_atom": 73, "magnetic_order": "ferromagnetic", "kind_of_order_is_decided_in_this_method": false}, "notes_on_the_results": {"notes": ["By Löwdin's projections, S1's p orbital along the axis of Vzz holds 1.48 electrons, and the two across it 1.44 each on average; S4's p orbital along the axis of Vzz holds 1.55 electrons, and the two across it 1.44 each on average; S5's p orbital along the axis of Vzz holds 1.54 electrons, and the two across it 1.44 each on average. These counts move charge from anions to cations, so they compare only between sites with like neighbours, and to about 0.03 electron. In our tests an imbalance of under 0.2 electron followed the gradient poorly.", "At Mo1, Mo2 and Mo3, a coarser mesh of k-points may change the gradient by up to a quarter, or by 0.04 × 10²¹ V/m² where it is small.", "Where the asymmetry is near 1, Vzz's sign and axis say little.", "The remaining notes are on the crystal's structure and ground state.", "The magnetic order is undecided, since the lowest states are too close to rank with confidence. DFT often gives a metal weak moments that the real one lacks, so this one's may not be real."]}, "run_times": {"this_property": ["r²SCAN single point with electric field gradients, 2 runs (68 atoms, spin-polarised): 4.0 min (75 k-points) and 6.0 min (108 k-points) on 16 vCPUs (AMD EPYC).", "r²SCAN single point (68 atoms, 81 k-points, spin-polarised): 5.1 min on 16 vCPUs (AMD EPYC).", "Together these used 4.0 vCPU-hours."]}}